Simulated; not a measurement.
{"material": "amorphous SiO₂/largely crystalline HfO₂ with an oxide layer of 75% Tc and 25% Te", "family": "dipole layers between amorphous silica and largely crystalline hafnia", "design": {"dopant": "Te", "codopant": "Tc", "share": 75}, "added_cations_1e14_per_cm2": {"Tc": 5.44, "Te": 1.81}, "method": "Learned potentials made this structure. NEP89 quenched the two films, and PET-MAD relaxed them, and then, with every mass set to 25 u, melted the middle of the stack at 5000 K, held it at 3200 K for 4.5 ps, cooled it to 1400 K in 9 ps and then to 100 K, and relaxed it. r²SCAN at 500 eV (PAW, Γ point, dipole correction) then relaxed it for up to 12 steps, towards 0.12 eV/Å. Atoms tagged 0 stayed where the potentials put them, and those tagged 2 moved as one body. The undoped stacks' and crystalline oxides' values were calculated beforehand in the DFT code, with the same PAW files. A threshold shift is the vacuum step of a blank, which is the same stack with a layer of HfO₂, less this stack's. In trials with Tc alone, no chain of bonds joined the silica to the hafnia in 8 of 11 cells. The shift of such a cell is that of two separate faces with the oxide between them, and not of a bonded gate stack.", "check_against_measurements": "This method missed its check: for six elements, differences between mean shifts were 0.32 V off, where 0.25 was allowed and predicting no change gives 0.44. That supports a large change's direction, and not its size. The other quantities are unchecked. No measured shift was compared for Tc. No measured shift was compared for Te.", "limits": "There is no silicon channel, gate metal or fixed charge, and the layer was put at the interface by hand. The potentials have no explicit long-range electrostatics. PET-MAD's energies favour large dipoles more than r²SCAN's do, so it probably exaggerates differences between layers. The slab's free faces can set its gap. The melt's height is fixed by an assumed volume for each oxide, which the added thickness mostly repeats.", "note": "This is one small glass. Its step scatters from glass to glass by 0.6 to 1.2 V, depending on the layer, so only the mean of many is a prediction. A state's shares are as the DFT code divides it among the atoms, and another division would give other shares.", "zero_of_the_shifts": "The blank only adds HfO₂ to HfO₂, which should shift nothing, yet its vacuum step lies 0.26 ± 0.05 V from that of the stack with no layer, for an unknown cause. So the zero of these shifts is unsure by about that much, and those from the blank were mostly more negative than the measured ones.", "r2SCAN": {"vacuum_step_hafnia_less_silica_eV": -3.195, "slab_gap_eV": 0.477, "highest_filled_state_shares": {"O": 0.95, "Si": 0.03, "Hf": 0.0, "Tc": 0.01, "Te": 0.0}, "lowest_empty_state_shares": {"O": 0.49, "Si": 0.0, "Hf": 0.02, "Tc": 0.49, "Te": 0.0}, "threshold_shift_V": 2.188, "largest_force_left_eV_per_angstrom": 1.076, "dopants": {"Tc": {"effective_coordination_number": 3.99, "oxygen_bond_angstrom": 1.729, "share_of_its_oxygens_on_Si": 0.08, "share_of_its_oxygens_on_Hf": 0.32}, "Te": {"effective_coordination_number": 3.96, "oxygen_bond_angstrom": 1.974, "share_of_its_oxygens_on_Si": 0.0, "share_of_its_oxygens_on_Hf": 0.89}}, "Si_O_Si_bridges": 47, "oxygens_on_one_Si": 2, "O_O_bonds": 0}, "structure_from_the_learned_potentials": {"cell_angstrom": [10.5, 10.5, 32.0], "elements": "O Si O Si O O O O O O Si O Si O O O O Si O Si O O O Si O O Si O O O O Si Si Si O O Si O Si O O O O O O O Si Si Si O Si O Si Si O Si O O O O Si O Si Si O O O O O O Si O O Hf O O Hf Hf Hf Hf O Hf O O Hf O Hf Hf Hf Hf O Hf O O O Hf O O Hf Hf O O O O O O O O O O O Hf Hf O O O O O Hf O Hf Hf O Hf Hf O O O Hf O O O O O O O Hf O O O O O O O O O O O O O O O O Tc Tc O O O Te Tc O Tc Tc O O O O O O Tc O O O Te O O O", "tags": "011100111010010010100100011001100000111000110001110100000111101111111011211212222112122221111221122112222122121211212221211211122221121111121211111111111111111111111111111111111", "positions_angstrom": [[3.092, 1.121, 7.656], [0.298, 8.542, 11.472], [5.31, 5.97, 9.879], [5.83, 9.159, 10.919], [2.183, 6.984, 5.865], [3.866, 6.94, 7.906], [1.821, 2.182, 9.694], [10.217, 8.138, 10.0], [2.907, 0.706, 11.593], [9.058, 6.115, 8.574], [2.816, 9.795, 10.771], [5.565, 9.463, 7.498], [1.804, 0.98, 8.622], [0.108, 5.598, 10.481], [3.583, 2.873, 5.842], [0.832, 9.074, 6.504], [9.618, 1.506, 10.009], [8.568, 6.41, 7.064], [1.974, 10.082, 9.414], [7.041, 9.083, 8.06], [3.903, 4.361, 8.139], [10.309, 7.341, 12.45], [1.005, 6.893, 8.177], [4.42, 4.039, 6.625], [9.868, 6.897, 6.175], [5.858, 7.785, 11.768], [6.955, 1.371, 11.655], [9.535, 0.22, 5.496], [8.294, 2.97, 8.125], [0.637, 1.956, 12.068], [4.298, 9.304, 10.402], [8.001, 0.454, 6.028], [0.483, 0.132, 6.23], [3.167, 1.306, 6.051], [6.786, 10.088, 5.29], [8.024, 4.979, 6.441], [2.859, 5.018, 11.688], [6.86, 5.442, 11.992], [7.702, 4.073, 12.226], [7.524, 7.674, 7.306], [7.779, 2.079, 5.85], [0.487, 0.898, 7.677], [6.88, 8.999, 9.665], [9.349, 4.79, 12.682], [7.997, 10.326, 7.558], [5.934, 3.531, 6.832], [3.774, 6.914, 6.261], [8.338, 2.475, 9.658], [2.079, 2.087, 11.307], [1.94, 8.648, 11.523], [7.532, 3.424, 6.774], [4.224, 5.678, 12.274], [3.947, 5.738, 9.012], [5.308, 9.598, 5.901], [4.627, 8.132, 5.55], [0.841, 7.464, 6.653], [4.285, 0.281, 5.484], [7.057, 1.527, 10.02], [6.175, 10.453, 11.855], [10.228, 9.998, 11.784], [9.873, 1.054, 11.565], [4.343, 5.45, 5.797], [10.369, 6.673, 9.322], [5.564, 6.208, 11.49], [8.33, 3.7, 10.711], [1.546, 5.403, 12.553], [2.92, 3.388, 11.731], [2.785, 5.574, 10.137], [8.465, 1.247, 12.331], [1.712, 0.873, 5.419], [0.015, 5.746, 12.101], [10.239, 3.54, 15.103], [3.812, 3.112, 24.703], [9.882, 6.128, 19.039], [2.241, 5.064, 15.283], [9.012, 8.358, 26.657], [8.891, 10.08, 22.588], [10.309, 3.107, 26.286], [2.398, 8.359, 25.185], [5.061, 3.107, 26.287], [6.533, 10.107, 24.895], [1.41, 1.574, 21.504], [0.094, 0.354, 15.115], [9.062, 6.606, 24.7], [6.594, 1.531, 21.079], [9.012, 1.36, 26.657], [10.309, 6.606, 26.285], [10.31, 10.106, 26.286], [7.646, 1.357, 25.182], [1.732, 4.835, 20.802], [2.578, 8.376, 23.046], [4.098, 3.194, 22.568], [7.765, 1.346, 22.996], [9.061, 10.106, 24.7], [3.763, 8.36, 26.661], [6.793, 4.834, 21.36], [5.51, 6.275, 20.746], [3.763, 4.864, 26.662], [2.397, 4.86, 25.186], [4.351, 6.632, 22.64], [5.782, 5.182, 18.206], [0.953, 4.857, 26.708], [3.763, 1.36, 26.66], [9.013, 4.859, 26.658], [1.284, 6.609, 24.897], [2.853, 4.84, 22.923], [9.063, 3.108, 24.699], [6.206, 8.356, 26.706], [1.025, 6.942, 19.655], [6.534, 3.107, 24.897], [9.35, 6.145, 14.985], [5.06, 10.106, 26.287], [4.152, 6.508, 19.198], [8.2, 4.884, 23.006], [6.205, 1.357, 26.708], [3.347, 6.718, 17.213], [1.284, 3.108, 24.898], [1.284, 10.109, 24.897], [7.647, 4.857, 25.182], [7.902, 8.307, 23.058], [2.396, 1.359, 25.186], [9.178, 6.779, 22.545], [0.14, 4.479, 19.617], [7.646, 8.358, 25.182], [4.092, 10.123, 22.588], [3.037, 6.711, 21.09], [9.354, 8.479, 19.472], [3.812, 10.108, 24.702], [5.06, 6.606, 26.286], [6.533, 6.607, 24.895], [3.812, 6.61, 24.702], [0.208, 0.724, 19.979], [0.809, 2.008, 17.196], [0.955, 8.358, 26.71], [5.484, 4.908, 22.935], [2.639, 1.403, 23.111], [9.224, 2.934, 22.623], [0.481, 3.423, 21.931], [0.644, 6.364, 22.064], [0.955, 1.357, 26.71], [5.227, 0.022, 20.426], [6.205, 4.856, 26.708], [5.12, 8.461, 22.608], [4.666, 2.629, 17.158], [5.816, 7.754, 17.971], [10.291, 1.087, 22.653], [0.344, 9.801, 17.812], [5.505, 3.272, 21.018], [6.683, 1.974, 18.965], [10.221, 8.628, 22.22], [8.479, 6.13, 20.741], [6.357, 6.416, 15.666], [0.483, 6.054, 17.23], [1.914, 6.383, 16.25], [8.882, 4.525, 15.077], [8.317, 6.719, 17.722], [1.624, 7.714, 15.271], [2.743, 10.475, 21.014], [3.766, 10.364, 19.204], [6.65, 6.413, 17.312], [3.572, 8.537, 19.276], [0.967, 0.462, 16.546], [9.47, 10.17, 19.174], [3.045, 4.957, 19.305], [8.013, 3.113, 21.059], [8.408, 0.25, 18.02], [7.609, 3.901, 13.965], [8.094, 4.399, 16.623], [2.782, 2.967, 20.999], [5.958, 1.591, 17.408], [2.613, 0.126, 16.285], [6.487, 2.81, 12.207], [6.999, 1.688, 16.103], [1.49, 8.033, 21.32], [8.218, 0.09, 20.715], [5.197, 1.326, 22.633], [5.294, 10.456, 17.631]]}, "structure_after_r2SCAN": {"cell_angstrom": [10.5, 10.5, 32.0], "elements": "O Si O Si O O O O O O Si O Si O O O O Si O Si O O O Si O O Si O O O O Si Si Si O O Si O Si O O O O O O O Si Si Si O Si O Si Si O Si O O O O Si O Si Si O O O O O O Si O O Hf O O Hf Hf Hf Hf O Hf O O Hf O Hf Hf Hf Hf O Hf O O O Hf O O Hf Hf O O O O O O O O O O O Hf Hf O O O O O Hf O Hf Hf O Hf Hf O O O Hf O O O O O O O Hf O O O O O O O O O O O O O O O O Tc Tc O O O Te Tc O Tc Tc O O O O O O Tc O O O Te O O O", "tags": "011100111010010010100100011001100000111000110001110100000111101111111011211212222112122221111221122112222122121211212221211211122221121111121211111111111111111111111111111111111", "positions_angstrom": [[3.092, 1.121, 7.656], [0.329, 8.606, 11.428], [5.332, 5.921, 9.874], [5.832, 9.06, 10.897], [2.183, 6.984, 5.865], [3.866, 6.94, 7.906], [1.804, 2.188, 9.688], [10.204, 8.174, 9.984], [2.915, 0.725, 11.562], [9.058, 6.115, 8.574], [2.841, 9.803, 10.756], [5.565, 9.463, 7.498], [1.804, 0.98, 8.622], [0.134, 5.68, 10.531], [3.583, 2.873, 5.842], [0.832, 9.074, 6.504], [9.612, 1.513, 9.975], [8.568, 6.41, 7.064], [1.992, 10.083, 9.406], [7.041, 9.083, 8.06], [3.903, 4.361, 8.139], [10.366, 7.469, 12.482], [1.005, 6.893, 8.177], [4.42, 4.039, 6.625], [9.868, 6.897, 6.175], [5.914, 7.701, 11.76], [6.916, 1.234, 11.604], [9.535, 0.22, 5.496], [8.294, 2.97, 8.125], [0.612, 1.99, 12.043], [4.306, 9.25, 10.406], [8.001, 0.454, 6.028], [0.483, 0.132, 6.23], [3.167, 1.306, 6.051], [6.786, 10.088, 5.29], [8.024, 4.979, 6.441], [2.892, 5.028, 11.677], [6.799, 5.288, 12.072], [7.437, 3.824, 12.193], [7.524, 7.674, 7.306], [7.779, 2.079, 5.85], [0.487, 0.898, 7.677], [6.891, 8.95, 9.66], [9.53, 4.934, 12.741], [7.997, 10.326, 7.558], [5.934, 3.531, 6.832], [3.774, 6.914, 6.261], [8.307, 2.434, 9.644], [2.061, 2.098, 11.296], [1.962, 8.66, 11.494], [7.532, 3.424, 6.774], [4.251, 5.648, 12.278], [3.947, 5.738, 9.012], [5.308, 9.598, 5.901], [4.627, 8.132, 5.55], [0.841, 7.464, 6.653], [4.285, 0.281, 5.484], [7.035, 1.463, 9.986], [6.177, 10.328, 11.853], [10.284, 10.054, 11.764], [9.863, 1.076, 11.523], [4.343, 5.45, 5.797], [10.367, 6.697, 9.322], [5.578, 6.14, 11.483], [8.26, 3.6, 10.789], [1.665, 5.53, 12.583], [2.885, 3.405, 11.737], [2.798, 5.591, 10.139], [8.425, 1.181, 12.262], [1.712, 0.873, 5.419], [0.153, 5.905, 12.145], [10.52, 2.998, 14.769], [5.253, 3.473, 24.384], [11.078, 6.57, 18.68], [3.376, 5.127, 15.227], [10.454, 8.719, 26.339], [10.268, 10.457, 22.253], [11.75, 3.468, 25.967], [3.839, 8.72, 24.866], [6.502, 3.468, 25.968], [7.974, 10.468, 24.576], [2.835, 1.878, 21.197], [1.911, 0.412, 14.668], [10.503, 6.967, 24.381], [7.929, 1.923, 20.716], [10.453, 1.721, 26.338], [11.75, 6.968, 25.966], [11.752, 10.467, 25.968], [9.087, 1.718, 24.863], [3.049, 5.142, 20.529], [4.071, 8.722, 22.745], [5.478, 3.548, 22.257], [9.159, 1.707, 22.662], [10.502, 10.467, 24.381], [5.204, 8.721, 26.342], [8.115, 5.219, 21.048], [6.739, 6.528, 20.379], [5.204, 5.225, 26.343], [3.838, 5.221, 24.867], [5.637, 7.015, 22.262], [6.626, 5.222, 17.732], [2.394, 5.218, 26.389], [5.204, 1.722, 26.341], [10.454, 5.22, 26.34], [2.725, 6.97, 24.578], [4.202, 5.188, 22.619], [10.504, 3.469, 24.38], [7.647, 8.718, 26.387], [2.134, 7.688, 19.253], [7.976, 3.468, 24.578], [10.398, 5.675, 14.932], [6.502, 10.468, 25.968], [5.422, 6.748, 18.776], [9.591, 5.235, 22.684], [7.646, 1.718, 26.39], [4.501, 7.1, 16.86], [2.725, 3.469, 24.58], [2.725, 10.47, 24.579], [9.088, 5.218, 24.863], [9.314, 8.696, 22.772], [3.837, 1.72, 24.867], [10.527, 7.145, 22.201], [1.419, 5.029, 19.367], [9.087, 8.719, 24.864], [5.51, 10.42, 22.264], [4.282, 7.0, 20.708], [10.297, 8.921, 18.792], [5.253, 10.47, 24.383], [6.501, 6.968, 25.967], [7.974, 6.968, 24.576], [5.254, 6.971, 24.383], [1.639, 0.879, 19.658], [2.655, 2.099, 16.736], [2.396, 8.719, 26.391], [6.839, 5.301, 22.626], [4.03, 1.766, 22.799], [10.574, 3.294, 22.284], [1.827, 3.712, 21.565], [1.977, 6.762, 21.718], [2.396, 1.718, 26.391], [6.668, 0.327, 20.139], [7.646, 5.217, 26.389], [6.561, 8.771, 22.228], [5.966, 2.608, 16.583], [7.128, 7.667, 17.592], [11.682, 1.411, 22.295], [1.569, 10.114, 17.392], [6.847, 3.645, 20.69], [7.955, 2.302, 18.585], [11.442, 8.997, 21.555], [9.725, 6.569, 20.454], [7.545, 6.538, 15.23], [1.642, 6.607, 16.893], [3.106, 6.629, 15.902], [9.462, 4.28, 14.675], [9.429, 6.378, 17.456], [2.94, 7.772, 14.691], [4.197, 10.844, 20.685], [5.238, 10.624, 18.887], [7.78, 6.232, 16.859], [5.036, 8.815, 19.045], [2.6, 0.518, 16.183], [10.782, 10.565, 18.801], [4.17, 5.293, 18.932], [9.357, 3.495, 20.733], [9.889, 1.008, 17.761], [7.996, 3.57, 13.738], [8.523, 4.32, 16.218], [4.148, 3.318, 20.701], [7.343, 1.755, 16.999], [4.151, -0.139, 16.185], [6.294, 2.612, 12.204], [8.36, 1.571, 15.708], [2.809, 8.392, 20.87], [9.604, 0.491, 20.347], [6.574, 1.687, 22.295], [6.776, 10.616, 17.446]]}, "run_times": ["melt and quench of 2 cells with the learned potential PET-MAD, 64 runs (177 atoms): 2,347 to 5,969 s each on 4 vCPUs (AMD EPYC, Intel Xeon).", "r²SCAN relaxation, 125 runs (177 atoms): 145 to 1,381 s each on 16 vCPUs (AMD EPYC, Intel Xeon).", "HSE06 single point, 3 runs (177 atoms): 746 to 1,164 s each on 16 vCPUs (AMD EPYC)."]}